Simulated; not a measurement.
{"formula": "TiRu", "space_group": "Pm-3m", "property": "electron–phonon coupling and superconductivity", "method": {"name": "Harmonic phonons and their coupling to the electrons by linear response in r²SCAN, without spin–orbit coupling, and then the isotropic Eliashberg equations, with an assumed μ* of 0.13, the conventional value (arXiv:cond-mat/9604124), which we take at the phonons' root mean square energy", "program": "dft", "known_error": "In our tests on 39 superconductors it gave 0.3 to 5.5 times the measured transition temperature, and typically 1.3 times, on 20 its λ was typically 1.5 times the value inferred from experiment, and a few metals that hardly superconduct, or don't, got transitions of up to 12 K."}, "notes": ["The mesh of phonons stands for a supercell 13 Å wide. The electrons' smearing of 0.4 eV, with which the phonons were calculated, can hide a weak charge-density wave.", "A transition temperature of zero means that none was found down to 0.1 K."], "structure": {"cell": {"a": 3.066}, "sites": [["Ti", "1a", 0, 0, 0], ["Ru", "1b", 0.5, 0.5, 0.5]], "relaxed_in": "r²SCAN", "starting_structure": "a measured one from the Crystallography Open Database"}, "values": {"electron_phonon_coupling_lambda": 0.13, "lambda_by_the_element_that_moves": {"Ti": 0.07, "Ru": 0.05}, "three_lowest_branches_share_of_lambda_percent": 41, "most_strongly_coupled_share_of_the_zone_that_gives_half_of_lambda_percent": 25, "superconducting_temperature_K": 0.0, "superconducting_temperature_at_other_mu_star_K": {"0.10": 0, "0.16": 0}, "superconducting_temperature_anisotropic_K": 0.0, "sommerfeld_coefficient_with_phonon_enhancement_mJ_per_K2_per_mol_of_formula_units": 1.2, "states_of_both_spins_at_fermi_level_per_eV_per_atom": 0.23, "plasma_energy_eV": 4.7, "root_mean_square_fermi_speed_1e6_m_per_s": 0.74, "coupling_weighted_logarithmic_mean_phonon_energy_meV": 27, "coupling_weighted_root_mean_square_phonon_energy_meV": 29, "lambda_times_mean_square_phonon_energy_meV2": 110, "phonon_energy_below_which_half_of_lambda_lies_meV": 27, "highest_phonon_energy_meV": 48}, "measured": ["Measured: superconducting temperature 1.07 K (B2)."], "ground_state": {"method": "r²SCAN", "program": "dft", "energy_above_hull_meV_per_atom": 0, "magnetic_order": "none"}, "notes_on_the_results": {"notes": ["With an eighth of the points on the mesh for the Fermi surface, λ comes out within 1%. The full mesh's density of states is within 3% of the converged one. The phonons' own mesh wasn't refined. The phonons were calculated directly at only some of the wavevectors that would double the primitive cell, so an instability there could be missed. They are only interpolated at q = (0.5, 0, 0) and q = (0.5, 0.5, 0) in the reciprocal axes of the cell that is given."]}, "run_times": {"this_property": ["r²SCAN single point (2 atoms, 500 k-points): 2 s on 4 vCPUs (AMD EPYC).", "r²SCAN relaxation, 2 runs (2 atoms): 9 s (3,456 k-points, 2 steps) and 16 s (6,750 k-points, 4 steps) on 4 vCPUs (AMD EPYC).", "r²SCAN DFPT electron–phonon coupling with its ground state, Boltzmann resistivity and Eliashberg equations (2 atoms, 1,458 k-points, 54-point q-mesh, 21,296-point fine k- and q-mesh): 6.4 min on 16 vCPUs (Intel Xeon).", "Together these used 1.7 vCPU-hours."]}}